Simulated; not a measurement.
{"step": "Al(CH3)2Cl2* → Al(CH3)2Cl* + Cl*", "face": "NiAl(110)", "about": "Part of a network of reactions for the thermal atomic layer deposition of NiAl on itself. The slab was cut from the crystal at rev-vdW-DF2's lattice (a = 2.881 Å), and is 6.2 Å thick, with its lowest 50% of atoms held and Al and Ni outermost. In rev-vdW-DF2 it had the lowest surface energy of 8 endings of 5 low-index faces that aren't polar, each in its smallest cell, at chemical potentials midway between those of the film's equilibria with its two neighbouring solids. In rev-vdW-DF2's tests of this slab with Cl, CO and an adatom, a finer k-mesh than the energies' moved an energy of adsorption by up to 0.02 eV (1.2%), a wider cell (where the site was the same) by 0.01 eV (1.1%), and more held layers by 0.04 eV (2.9%), where the percentages are of those energies' mean size.", "method": "Plane-wave PAW DFT in our DFT code. rev-vdW-DF2 made the structures and vibrations, from starts that learned potentials proposed, and r²SCAN+rVV10, optB88-vdW and RPBE are single points on those structures. optB88-vdW is close kin to rev-vdW-DF2, so their agreement shows little, and RPBE has no dispersion, so it binds large fragments too weakly. A star marks what is adsorbed. Each fragment is alone in its cell on a clean face, where a film that grows is crowded and rough. Energies are electronic, with no zero-point energy unless they say so. The slab is Al32Ni32, with its lowest 32 atoms held, in a cell of 0.94 nm² by 25 Å, with a dipole correction. Its k-mesh is 2×2 shifted for structures and 3×3 for energies, which are extrapolated from a Gaussian smearing of 0.2 eV. Each energy had a search for lower electronic states. rev-vdW-DF2's also tested for a magnet, and the other methods have spin only where it found one. Wavenumbers are with the slab held still, so by the reduced mass the stretch of a bond to one of its atoms is too low, by up to about half where that atom is much the lighter. Reactants and products are each at their lowest found, and apart, from runs that aren't among those timed here. For a metal complex that any cycle doses, a whole silane, H2, O2, O3 and N2O, that is only among the forms in which it lands from the gas. Atoms count as bonded within 1.22 times the sum of their covalent radii plus 0.1 Å, and hollows of different stacking aren't told apart.", "search": "The learned potential PET-MAD began 18 scans and 40 guesses with the bonds half made, and refined the lowest, which it also tried at 24 other places. Another learned potential climbed from 32 copies of the lowest tops. DFT tried 4 of the lowest paths, and a lower one may exist. Moves between sites and conformers are taken to be faster than the step. One calculator jumped between all these structures, which is the likely cause of any warning on its trajectory's energy.", "known_errors": ["Against 15 barriers of small molecules on Ru, Rh, Ir and NiAl, derived from measurements (three are those of functionals that match molecular beams, one of them RPBE), the mean absolute error was 0.41 eV (46% of the mean size) in rev-vdW-DF2, 0.50 (55%) in r²SCAN+rVV10, 0.35 (39%) in optB88-vdW and 0.16 (18%) in RPBE. On average rev-vdW-DF2 put the 7 from the gas 0.56 eV (77%) too low, the 5 splittings on the surface 0.29 eV (31%) too low and the 3 recombinations 0.28 eV (22%) too high. In rev-vdW-DF2, 29 differences between them of over 0.2 eV (0.87 on average) were 58% off, and 86% had the right sign. So rev-vdW-DF2 missed our pass mark (0.2 eV and 25%, with differences under 50% off and 85% right in sign). RPBE met it. Trends between faces are barely tested. No measured case had a halogen, a precursor or a large ligand, or was on Mo or a silicide.", "In all 26 whole reactions that were checked against tabulated enthalpies (of metal halides, carbonyls and RuO₄), all four methods put the way from the gaseous precursor to the film too far uphill, by a mean 1.6 to 1.9 eV a molecule (47% to 57% of the mean size). Their spread doesn't show this error, and how it's shared among the steps is unknown.", "A random 162 steps were searched again on PET-MAD alone, about three times as hard and from another seed. In rev-vdW-DF2 its top was over 0.1 eV lower (about 14% of a typical barrier) in 24, and that much higher in 11. Only 10 of the lower ones were converged saddles that lead to the products, and those were at most 0.5 eV lower.", "As a test of the program alone, VASP made r²SCAN+rVV10 single points on the same structures for 1099 steps of smaller fragments without spin. Its barriers differed from our DFT code's by a mean 0.004 eV (0.6% of their mean size), and by at most 0.03."], "outcome": "The top is a saddle that was converged on DFT's forces, with a negative curvature along its mode. DFT relaxations from its two sides gave the structures before and after it. Those could stop at 0.05 eV/Å, so either may be a shelf and no true minimum.", "top_above_the_reactants_eV": {"rev-vdW-DF2": 0.34, "r²SCAN+rVV10": 0.38, "optB88-vdW": 0.35, "RPBE": 0.45, "range": "0.11 eV, 29% of their mean size (0.04 eV without RPBE)"}, "reaction_energy_eV": {"rev-vdW-DF2": -0.06, "r²SCAN+rVV10": -0.21, "optB88-vdW": 0.05, "RPBE": 0.25, "range": "0.46 eV, 323% of their mean size (0.26 eV without RPBE)", "signs": "differ"}, "rates": {"about": "By transition-state theory, at kT/h over the highest in free energy of the top and the two sides, with no tunnelling, diffusion or count of equivalent paths. Where two fragments meet, a constant is per site, and is to be multiplied by both coverages. The adsorbate's atoms vibrate harmonically on a rigid slab, with imaginary modes and those under 50 cm⁻¹ raised to that, which understates the entropy of what is loosely bound.", "°C": [200, 300, 400], "forward": {"rev-vdW-DF2_zero_point_change_to_the_top_eV": -0.01, "rev-vdW-DF2_prefactor_over_the_top_at_300_°C_per_s": "2.5e+12", "log10_rate_constant_per_s": {"rev-vdW-DF2": [8.9, 9.5, 10.0], "r²SCAN+rVV10": [8.4, 9.1, 9.6], "optB88-vdW": [8.8, 9.4, 9.9], "RPBE": [7.6, 8.5, 9.1], "range": [1.3, 1.0, 0.9], "range_without_RPBE": [0.5, 0.4, 0.4]}}, "backward": {"rev-vdW-DF2_zero_point_change_to_the_top_eV": 0.01, "rev-vdW-DF2_prefactor_over_the_top_at_300_°C_per_s": "6.0e+12", "log10_rate_constant_per_s": {"rev-vdW-DF2": [8.4, 9.2, 9.7], "r²SCAN+rVV10": [6.4, 7.5, 8.3], "optB88-vdW": [9.5, 10.1, 10.5], "RPBE": [10.5, 10.9, 11.2], "range": [4.1, 3.4, 2.9], "range_without_RPBE": [3.1, 2.6, 2.2]}}}, "in_rev-vdW-DF2": {"apart": {"Al(CH3)2Cl2*": "Cl to 1 Al (×2)", "Al(CH3)2Cl*": "Al to 1 Al and 1 Ni; Cl to 1 Al", "Cl*": "Cl to 1 Al and 2 Ni"}, "along_the_path": {"before": {"eV_against_the_top_on_the_structures_mesh": -0.13, "parting_Al1–Cl10_Å": 2.34, "bonded": "Cl to 1 Al (×2)"}, "top": {"eV_against_the_top_on_the_structures_mesh": 0.0, "parting_Al1–Cl10_Å": 2.47, "bonded": "Cl to 1 Al (×2)"}, "after": {"eV_against_the_top_on_the_structures_mesh": -0.47, "parting_Al1–Cl10_Å": 3.94, "bonded": "Al to 1 Ni; Cl to 1 Al and 1 Ni; Cl to 1 Al"}}, "at_the_top": {"bonds_to_the_slab_Å": {"Cl10–Al(s)": [2.32], "Cl11–Al(s)": [2.33]}, "own_bonds_Å": {"Al1–C2": 1.96, "Al1–C6": 1.96, "Al1–Cl10": 2.47, "Al1–Cl11": 2.47}, "bader_charge_e": -0.91, "bader_charges_e": {"Al1": 2.21, "C2": -0.71, "C6": -0.71, "Cl10": -0.85, "Cl11": -0.85}, "work_function_eV": {"clean": 4.89, "with_it": 5.0}, "largest_move_of_a_slab_atom_Å": 0.16, "wavenumbers_cm-1": "64i 35 39 40 44 95 100 124 135 144 163 174 205 241 244 536 583 663 688 699 703 1178 1182 1389 1392 1395 1400 2924 2927 2995 2996 3015 3015", "structure_Å": "Al1 0.00 0.00 3.16; C2 -1.70 -0.66 3.87; H3 -2.26 0.14 4.39; H4 -2.34 -1.06 3.07; H5 -1.52 -1.48 4.58; C6 1.69 0.63 3.91; H7 1.52 1.49 4.57; H8 2.38 0.96 3.12; H9 2.20 -0.17 4.48; Cl10 0.84 -2.23 2.48; Cl11 -0.81 2.23 2.48; Al(s) 0.86 -2.36 0.16; Al(s) -0.80 2.34 0.16"}}, "run_times": ["a search for a fragment's poses with the learned potential PET-MAD (75 atoms): 398 s on 16 vCPUs (AMD EPYC).", "a search for a step's saddles with the learned potential PET-MAD (75 atoms): 1,879 s on 16 vCPUs (AMD EPYC).", "rev-vdW-DF2 search for a saddle and its ends in our DFT code, with the learned potential PET-MAD choosing the steps, 2 runs (75 atoms): 403 to 868 s each on 16 vCPUs (AMD EPYC).", "rev-vdW-DF2 relaxation of a slab in our DFT code (64 atoms): 23 s on 16 vCPUs (AMD EPYC).", "rev-vdW-DF2 single point on a slab in our DFT code, with a search for lower electronic states, 3 runs (64 to 75 atoms): 12 to 249 s each on 16 vCPUs (AMD EPYC).", "r²SCAN+rVV10 single point on a slab in our DFT code, with a search for lower electronic states, 2 runs (64 to 75 atoms): 68 to 156 s each on 16 vCPUs (AMD EPYC).", "optB88-vdW single point on a slab in our DFT code, with a search for lower electronic states, 2 runs (64 to 75 atoms): 25 to 38 s each on 16 vCPUs (AMD EPYC).", "RPBE single point on a slab in our DFT code, with a search for lower electronic states, 2 runs (64 to 75 atoms): 17 to 37 s each on 16 vCPUs (AMD EPYC).", "searches for saddles and their ends with a learned potential, and not DFT (75 atoms): 19 s on one shared H100.", "rev-vdW-DF2 force constants of an adsorbate by finite differences in our DFT code, 2 runs (75 atoms): 326 to 436 s each on 16 vCPUs (AMD EPYC)."]}